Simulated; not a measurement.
{"reaction": "Ti(OMe)4(OMe2) → Ti(OMe)4 + Me2O", "what": "Loss of OMe2 from (dimethyl ether)tetramethoxotitanium as a neutral molecule, in the gas", "ligands": {"OMe": "methoxo", "OMe2": "dimethyl ether"}, "about": "Each species is calculated as one uncharged molecule in vacuum, in its lowest form found, whatever its form in a real solid, liquid or vapour. Molecules are chosen to fill series, and some have never been made.", "series": ["Loss of OMe2 from M(OMe)4(OMe2) as a neutral molecule, in the gas", "Loss of L from Ti(OMe)4L as a neutral molecule, in the gas", "Loss of OMe2 from Ti(OMe2)Z4 as a neutral molecule, in the gas"], "method": {"program": "The DFT code, in Gaussian basis sets, with all electrons and scalar relativity (X2C).", "structures": "Shapes, conformers and spins were searched with the learned potential OrbMol-v2. The lowest few of each spin were then relaxed in PBE0-D3(BJ), which also gave the harmonic vibrations. That used x2c-TZVPPall on C and H, and the energies' basis on other atoms.", "energies": "Single points on those structures, each with a search for lower electronic states, in x2c-TZVPPall (quadruple zeta from K on) with added diffuse functions, and with no counterpoise correction. Open shells are unrestricted, and so is a singlet where that lowers it. Each species has the spin that is lowest in ωB97M-V, which is the main method. ωB97M(2) is a double hybrid.", "CCSD(T)": "On restricted Hartree–Fock orbitals, in x2c-TZVPPall, plus MP2's change on going to x2c-QZVPPall with added diffuse functions. Hf to Hg instead have cc-pwCVTZ-PP and cc-pwCVQZ-PP, with core potentials. The valence is correlated, with any shells just under it, and the rest is frozen. It isn't extrapolated to a complete basis.", "thermal_terms": "An ideal gas at 1 bar, of rigid rotors with PBE0-D3(BJ)'s unscaled harmonic vibrations. The entropy of modes under about 100 cm⁻¹ is damped by Grimme's formula. Only one conformer counts, so entropies and free energies of floppy molecules are rough. All the methods share these terms, and the spin–orbit shift.", "charges_and_bond_orders": "Intrinsic charges and spin populations come from the DFT code's own form of intrinsic atomic orbitals, and bond orders are Wiberg–Mayer indices in similar orbitals.", "spin_orbit_coupling": "Only degenerate radicals' first-order lowering is counted, from their PBE0 orbitals, or for a free atom from the DFT code's built-in PBE atom."}, "check_against_measurements": "This reaction counts as unchecked, as the check had too few cases like it. On 25 measured binding enthalpies of neutral ligands (mostly CO on transition metals, and amines and ethers on group 13), ωB97M-V is off by a mean of 13 kJ/mol (12%), and misses the marks that were set beforehand.", "check_of_the_search": "Of 139 random reactions that were searched again, with 2.5 times the effort and other random starts, 0 of 263 species and 2 of 32 saddles came out over 4 kJ/mol lower. The largest fall in a barrier was 41 kJ/mol (13%). The reaction enthalpies moved by a mean of 0.1 kJ/mol (0.04%). That leaves out 1 whose repeat hadn't ended.", "products_less_reactants": {"enthalpy_at_298_K_kJ_per_mol": {"ωB97M-V": 38.7, "PBE0-D3(BJ)": 29.2, "r²SCAN-D4": 37.3, "ωB97M(2)": 40.3, "CCSD(T)": 46.1}, "agreement": "The 5 values agree on its sign. They span 17 kJ/mol, or 44% of ωB97M-V's.", "its_parts_kJ_per_mol": {"ωB97M-V electronic energy": 44.7, "spin–orbit shift": 0.0, "PBE0-D3(BJ) zero-point energy": -7.4, "heating to 298 K": 1.4}, "PBE0-D3(BJ)_entropy_at_298_K_J_per_mol_K": 172, "ωB97M-V_Gibbs_energy_at_1_bar_kJ_per_mol": {"298 K": -13, "500 K": -46, "700 K": -78}, "D3(BJ)_dispersion's_part_of_PBE0's_value_kJ_per_mol": 20.9}, "the_broken_bond_in_PBE0-D3(BJ)": {"ligand": "OMe2", "distances_Å": {"Ti–O": 2.376}, "bond_order": 0.15, "relaxed_force_constant_N_per_m": 31, "ligand's_intrinsic_charge_e": 0.08, "ligand's_Bader_charge_e": 0.03, "electronic_energy_to_part_the_unrelaxed_fragments_kJ_per_mol": 65, "their_relaxation_afterwards_kJ_per_mol": {"the rest": -28, "the ligand": -1}}, "ceilings_on_the_rate": {"method": "A rough ceiling, as no path was searched: the equilibrium constant, times the rate at which the two products would rejoin if every collision of hard spheres 5 Å across did so, and at most kT/h. A barrier to rejoining, a change of spin or the need to line up makes the real rate lower, perhaps by powers of ten. It's the forward rate alone, in the high-pressure limit, so a small molecule at a reactor's pressure can be far slower, and a surface far faster. The rates aren't checked against measurements, and an error of 10 kJ/mol changes one 8-fold at 300 °C. The methods share their entropies, whose error can be tenfold too, and isn't in the spread.", "200 °C": "In every method it's at the cap that kT/h sets, 10^13.0 per s, so the energies don't limit it.", "300 °C": "In every method it's at the cap that kT/h sets, 10^13.1 per s, so the energies don't limit it.", "400 °C": "In every method it's at the cap that kT/h sets, 10^13.1 per s, so the energies don't limit it."}, "species": [{"species": "Ti(OMe)4(OMe2)", "name": "(dimethyl ether)tetramethoxotitanium", "formula": "C6H18O5Ti", "spin": "singlet", "starts_relaxed": {"by the learned potential": 56, "by DFT, until clearly higher": 4}, "in_PBE0-D3(BJ)": {"bonds_to_the_centre": [{"ligand": "OMe", "count": 1, "distances_Å": {"Ti–O": 1.83}, "bond_order": 0.87, "relaxed_force_constant_N_per_m": 301, "ligand's_intrinsic_charge_e": -0.43}, {"ligand": "OMe", "count": 2, "distances_Å": {"Ti–O": 1.816}, "bond_order": 0.9, "relaxed_force_constant_N_per_m": 323, "ligand's_intrinsic_charge_e": -0.41}, {"ligand": "OMe", "count": 1, "distances_Å": {"Ti–O": 1.798}, "bond_order": 0.99, "relaxed_force_constant_N_per_m": 337, "ligand's_intrinsic_charge_e": -0.36}, {"ligand": "OMe2", "count": 1, "distances_Å": {"Ti–O": 2.376}, "bond_order": 0.15, "relaxed_force_constant_N_per_m": 31, "ligand's_intrinsic_charge_e": 0.08}], "angles_degrees": {"O–Ti–O": [80, 81, 99, 100, 117, 118, 179]}, "centre's_charge_e": {"intrinsic": 1.52, "Bader": 2.34}, "dipole_moment_D": 1.3, "highest_filled_level_eV": -7.25, "orbital_gap_eV": 6.65, "zero_point_energy_kJ_per_mol": 653.7, "entropy_at_298_K_J_per_mol_K": 614, "strongest_harmonic_infrared_bands_[cm⁻¹,km/mol]": [[631, 226], [1150, 666], [1156, 286], [1185, 297], [2996, 351]], "atoms_Å": "Ti 0.000 0.000 0.000; C -2.635 -1.328 -0.356; O -1.797 -0.322 0.121; H -3.366 -0.916 -1.061; H -2.069 -2.114 -0.868; H -3.186 -1.788 0.472; C 1.802 -1.451 1.860; O 1.001 -0.380 1.467; H 2.808 -1.097 2.112; H 1.383 -1.938 2.748; H 1.886 -2.199 1.064; C 1.390 2.461 -1.025; O 0.515 1.379 -1.064; H 1.070 3.227 -1.739; H 2.407 2.154 -1.293; H 1.423 2.912 -0.026; C 1.005 -1.585 -2.322; O 0.479 -1.378 -1.051; H 1.201 -0.631 -2.824; H 0.304 -2.162 -2.934; H 1.943 -2.147 -2.259; C -0.996 1.485 2.722; O -0.662 1.812 1.387; C -1.638 2.652 0.803; H -1.094 2.398 3.317; H -0.191 0.867 3.110; H -1.937 0.926 2.750; H -2.609 2.148 0.781; H -1.321 2.861 -0.216; H -1.715 3.585 1.369"}}, {"species": "Ti(OMe)4", "name": "tetramethoxotitanium", "formula": "C4H12O4Ti", "spin": "singlet", "starts_relaxed": {"by the learned potential": 32, "by DFT, until clearly higher": 2}, "in_PBE0-D3(BJ)": {"bonds_to_the_centre": [{"ligand": "OMe", "count": 4, "distances_Å": {"Ti–O": 1.792}, "bond_order": 0.96, "relaxed_force_constant_N_per_m": 346, "ligand's_intrinsic_charge_e": -0.38}], "angles_degrees": {"O–Ti–O": [109, 110]}, "centre's_charge_e": {"intrinsic": 1.51, "Bader": 2.32}, "dipole_moment_D": 0.08, "highest_filled_level_eV": -7.65, "orbital_gap_eV": 7.07, "zero_point_energy_kJ_per_mol": 436.7, "entropy_at_298_K_J_per_mol_K": 522, "strongest_harmonic_infrared_bands_[cm⁻¹,km/mol]": [[644, 595], [1167, 660], [1192, 1171], [3005, 403], [3076, 275]], "atoms_Å": "Ti 0.000 0.000 0.000; C -1.435 -0.094 2.677; O -1.194 -0.239 1.314; H -0.596 0.398 3.181; H -2.335 0.509 2.838; H -1.592 -1.073 3.140; C 0.354 -2.254 -2.008; O 0.362 -1.560 -0.803; H 1.362 -2.606 -2.247; H 0.006 -1.621 -2.831; H -0.305 -3.126 -1.939; C -1.805 1.880 -1.556; O -0.682 1.138 -1.204; H -2.161 1.580 -2.547; H -1.558 2.946 -1.591; H -2.620 1.736 -0.839; C 2.861 0.397 0.924; O 1.514 0.661 0.696; H 3.149 -0.582 0.526; H 3.071 0.407 1.998; H 3.481 1.162 0.447"}}, {"species": "Me2O", "name": "dimethyl ether", "formula": "C2H6O", "smiles": "COC", "spin": "singlet"}], "run_times": ["search over shapes, conformers and spins, with the learned potential OrbMol-v2, 3 runs (9 to 30 atoms): 13 to 629 s each on 4 vCPUs (AMD EPYC).", "PBE0-D3(BJ) relaxations and vibrations, in the DFT code (30 atoms): 524 s on 16 vCPUs (AMD EPYC).", "single points in four functionals, with PBE0's charges and bond orders, in the DFT code (30 atoms): 183 s on 16 vCPUs (AMD EPYC).", "PBE0-D3(BJ) relaxations and vibrations, in the DFT code (21 atoms): 201 s on 8 vCPUs (AMD EPYC).", "single points in four functionals, with PBE0's charges and bond orders, in the DFT code (21 atoms): 91 s on 8 vCPUs (AMD EPYC).", "PBE0-D3(BJ) relaxations and vibrations, in the DFT code (9 atoms): 11 s on 4 vCPUs (AMD EPYC).", "single points in four functionals, with PBE0's charges and bond orders, in the DFT code (9 atoms): 22 s on 4 vCPUs (AMD EPYC).", "CCSD(T) in a triple-zeta basis, and MP2 in a quadruple-zeta one, in the DFT code (30 atoms): 55 s on one H100.", "CCSD(T) in a triple-zeta basis, and MP2 in a quadruple-zeta one, in the DFT code (21 atoms): 356 s on 32 vCPUs (AMD EPYC).", "CCSD(T) in a triple-zeta basis, and MP2 in a quadruple-zeta one, in the DFT code (9 atoms): 9 s on 8 vCPUs (AMD EPYC).", "PBE0-D3(BJ) single points of the two unrelaxed fragments, in the DFT code (21 atoms): 21 s on 8 vCPUs (AMD EPYC)."]}